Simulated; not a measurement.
{"material": "TiSi on CdS(000-1)", "family": "semiconductors under one contact", "design": {"semiconductor": "CdS", "face": "(000-1)", "contact": "TiSi"}, "name": "TiSi on CdS(000-1)", "semiconductor": "CdS", "semiconductor_face": "(000-1)", "contact": "TiSi", "contact_structure": "FeB type", "contact_space_group": "Pnma", "spin": "none, so any magnetic order is left out", "terminating_element": null, "segregated_element": null, "method": "Periodic cells of alternating semiconductor and contact, each with two interfaces and its own orientation of the contact, which takes the strain. The learned potential PET-MAD chose each cell's endings and arrangement. Our DFT code then relaxed all but the semiconductor's middle in r²SCAN (PAW, 480 eV). A barrier joins r²SCAN's Fermi level to the bulk's HSE06 band edges through the electrostatic potential in that middle, with spin–orbit coupling in the valence edge. It is the named face's, and the interface energy is the mean of that face's and the opposite one's. The interface energy is against the bulk semiconductor and the strained contact, whose strain energy is the learned potential's, at the chemical potentials given, which are in the middle of any range that is left free, and against the pure element for any added atoms. That with no reservoir has each cell at the potentials that favour it least, of those that the two crystals allow. A relaxation has settled once its forces are under 0.12 eV/Å and the next step promises under 0.03 eV, or once they are under 0.35 eV/Å and two steps have gained under 0.03 eV.", "check_against_measurements": {"summary": "The calculated electron barriers were compared with 84 published values, for cleanly laid metals and a few silicides on 16 semiconductors, and their difference between two semiconductors under one contact was 0.42 eV off (root mean square), or 0.38 eV without two partly finished cases. Diamond, SiC, GaN and ZnO were then set aside, as their barriers had been 0.6 to 1.2 eV off in separate checks of changing the contact, and on the other eleven it was 0.30 eV off, against 0.58 eV for predicting none, with barriers that were 0.16 eV too low on average, and nearly 0.4 eV on ZnS, ZnTe and CdTe. The difference between two contacts on one III–V crystal was worse than predicting none, and so was that between two nitrides or other such compounds on Si or Ge. On Ge, counting a later comparison, six of the seven contacts that were calculated under 0.35 eV measure 0.49 to 0.60. The ordered alloys, InAs, GaSb, AlSb, AlP, BP, BAs, BeTe, CdSe, the polar faces of CdS, compound contacts on any of these but Si and Ge, hole barriers, interface energies and the effect of changing the face are unchecked.", "properties": {"electron barrier": {"bar": "missed, with an error in a change of 0.42 eV, against a bar of 0.40 and 1.50 for predicting no change, once two partly finished cases are counted", "least_change_taken_as_resolved": "0.45 eV"}}, "failed": {"a barrier's change between two contacts on one III–V crystal": "an error in a change of 0.22 eV, against a bar of 0.40 and 0.17 for predicting no change", "a barrier's change between two nitrides or other such compounds on Si or Ge": "an error in a change of 0.36 eV, against a bar of 0.40 and 0.26 for predicting no change"}}, "notes": ["on this polar face the barrier is rough, as the potential's slope in the semiconductor's middle is followed in a straight line to the face", "every interface is clean and at 0 K; the search lets the outer 3 to 4 Å of each crystal mix, which for a reactive metal can take up most or all of the contact, as that may be only 11 Å thick", "the search is short and can miss the lowest arrangement, and the barriers have no image lowering or band bending", "the k-mesh is shifted to leave out the zone's centre, so states at a band's very edge aren't sampled; a negative barrier means that the Fermi level lies in the band, and its size is rough", "VASP supplied the band edges' small steps from the k-mesh to the true extrema, and the spin–orbit shift", "the search could add or remove outer atoms, so the element that meets the contact needn't be the one that usually ends this face"], "caution": "Some of these results are doubtful; see the notes after them.", "electron_barrier_eV": 0.3, "hole_barrier_eV": 1.86, "hse06_band_gap_eV": 2.16, "interface_energy_J_per_m2": -0.27, "interface_energy_with_no_reservoir_J_per_m2": 1.12, "values_are": "means over the cells", "cells_without_a_result": 0, "barrier_standard_error_eV": 0.16, "barrier_standard_error_is": "from these cells' scatter", "chemical_potentials_against_the_elements_eV": {"Cd": -0.81, "S": -0.81, "Ti": -0.8, "Si": -0.8}, "cells": [{"contact_face": "(100)", "contact_strains_percent": [4.5, -0.6], "area_angstrom2": 75.3, "formula": "Cd35S43Si32Ti41", "electron_barrier_eV": 0.39, "hole_barrier_eV": 1.77, "interface_energy_J_per_m2": -0.48, "rough_electron_barrier_at_the_opposite_face_eV": -0.46, "depth_of_the_deepest_atom_whose_bonding_differs_from_the_bulks_angstrom": 4.2, "k_mesh": [4, 4, 1], "largest_force_eV_per_angstrom": 0.069, "relaxation_settled": true, "thickest_mixed_layer_angstrom": 0.8, "contact_atoms": 73, "contact_atoms_over_3.6_angstrom_from_the_semiconductors": 46, "structure_from_the_learned_potential": {"lattice_angstrom": [[6.256, 3.612, 0.0], [-8.341, 7.223, 0.0], [0.146, -2.652, 40.531]], "species": ["Ti", "Ti", "Ti", "Ti", "Si", "Si", "Si", "Si", "Si", "Si", "Si", "Si", "Ti", "Ti", "Ti", "Ti", "Ti", "Ti", "Ti", "Ti", "S", "S", "S", "S", "S", "S", "Ti", "Cd", "Cd", "Cd", "Cd", "Cd", "S", "S", "S", "S", "S", "Cd", "Cd", "Cd", "Cd", "Cd", "S", "S", "S", "S", "S", "Cd", "Cd", "Cd", "Cd", "Cd", "S", "S", "S", "S", "S", "Cd", "Cd", "Cd", "Cd", "Cd", "S", "S", "S", "S", "S", "Cd", "Cd", "Cd", "Cd", "Cd", "S", "S", "S", "S", "S", "Cd", "Cd", "Cd", "Cd", "Cd", "S", "S", "S", "S", "S", "Cd", "Cd", "Cd", "Cd", "Cd", "S", "S", "S", "S", "S", "S", "S", "Ti", "Ti", "Ti", "Ti", "Ti", "Ti", "Ti", "Ti", "Si", "Si", "Si", "Si", "Si", "Si", "Si", "Si", "Ti", "Ti", "Ti", "Ti", "Ti", "Ti", "Ti", "Ti", "Si", "Si", "Si", "Si", "Si", "Si", "Si", "Si", "Ti", "Ti", "Ti", "Ti", "Ti", "Ti", "Ti", "Ti", "Si", "Si", "Si", "Si", "Si", "Si", "Si", "Si", "Ti", "Ti", "Ti", "Ti"], "cartesian_positions_angstrom": [[-2.754, 2.946, -15.602], [0.37, 4.761, -15.6], [-5.375, 7.486, -15.52], [-2.25, 9.289, -15.517], [-0.881, 6.939, -14.814], [-4.003, 5.122, -14.813], [1.718, 2.413, -14.634], [4.868, 4.186, -14.576], [2.521, 4.652, -14.202], [-0.618, 2.846, -14.204], [-6.306, 5.488, -14.193], [-3.178, 7.293, -14.188], [1.302, 6.785, -13.393], [-1.827, 4.988, -13.391], [-4.519, 9.436, -13.152], [-7.512, 7.704, -13.138], [0.924, 3.792, -12.421], [-2.175, 1.951, -12.395], [-4.638, 6.194, -12.418], [-1.503, 8.016, -12.403], [-3.331, 4.059, -11.646], [-0.244, 5.936, -11.643], [3.023, 3.672, -11.152], [-3.647, 8.039, -11.146], [-0.066, 1.881, -11.126], [-6.772, 6.241, -11.12], [-6.052, 8.552, -10.903], [-0.025, 7.158, -9.126], [-2.151, 3.61, -9.161], [-2.095, 10.833, -8.844], [2.098, 3.773, -8.611], [-4.026, 7.154, -8.608], [-6.172, 8.476, -8.163], [-4.223, 4.732, -8.12], [-0.104, 4.799, -8.118], [4.242, 4.914, -8.039], [-1.964, 8.44, -8.037], [-6.256, 8.427, -5.5], [-4.17, 4.816, -5.5], [-2.085, 8.427, -5.5], [4.17, 4.816, -5.5], [0.0, 4.816, -5.5], [-4.17, 7.223, -4.666], [-2.085, 3.612, -4.666], [0.0, 7.223, -4.666], [0.0, 0.0, -4.666], [2.085, 3.612, -4.666], [-4.17, 7.223, -2.112], [-2.085, 3.612, -2.112], [0.0, 7.223, -2.112], [0.0, 0.0, -2.112], [2.085, 3.612, -2.112], [-6.256, 8.427, -1.277], [-4.17, 4.816, -1.277], [-2.085, 8.427, -1.277], [4.17, 4.816, -1.277], [0.0, 4.816, -1.277], [-6.256, 8.427, 1.277], [-4.17, 4.816, 1.277], [-2.085, 8.427, 1.277], [4.17, 4.816, 1.277], [0.0, 4.816, 1.277], [-4.17, 7.223, 2.112], [-2.085, 3.612, 2.112], [0.0, 7.223, 2.112], [0.0, 0.0, 2.112], [2.085, 3.612, 2.112], [-4.17, 7.223, 4.666], [-2.085, 3.612, 4.666], [0.0, 7.223, 4.666], [0.0, 0.0, 4.666], [2.085, 3.612, 4.666], [-6.256, 8.427, 5.5], [-4.17, 4.816, 5.5], [-2.085, 8.427, 5.5], [4.17, 4.816, 5.5], [0.0, 4.816, 5.5], [-6.257, 8.399, 8.011], [-2.101, 8.422, 8.035], [4.163, 4.807, 8.038], [-4.25, 4.834, 8.037], [0.017, 4.79, 8.063], [2.102, 3.569, 8.863], [-4.173, 7.206, 8.866], [-2.141, 3.638, 8.86], [-0.036, 7.19, 8.957], [-8.336, 7.239, 9.019], [3.393, 2.933, 11.04], [-3.551, 7.778, 11.384], [-2.278, 3.623, 11.306], [0.753, 0.637, 11.368], [-0.763, 7.477, 11.349], [-5.839, 6.077, 12.267], [0.016, 2.992, 12.305], [3.047, 5.042, 12.39], [0.145, 6.32, 13.566], [-3.007, 4.67, 13.549], [-2.45, 10.75, 13.656], [2.787, 1.799, 13.688], [1.444, 4.116, 14.074], [-1.608, 2.194, 14.11], [-1.055, 8.695, 14.159], [-4.438, 6.782, 14.203], [1.698, 7.282, 15.221], [-1.42, 5.46, 15.221], [4.312, 2.709, 15.308], [1.186, 0.92, 15.321], [-2.768, 7.799, 15.923], [2.947, 5.111, 15.96], [-0.174, 3.308, 15.962], [-5.919, 6.008, 16.038], [-3.617, 5.65, 16.635], [-0.489, 7.452, 16.633], [-1.02, 1.143, 16.654], [2.105, 2.957, 16.66], [-2.353, 3.457, 17.427], [0.776, 5.266, 17.43], [-1.841, 9.76, 17.458], [-4.943, 7.968, 17.455], [-2.096, 6.623, 18.45], [3.639, 3.912, 18.463], [-5.221, 4.81, 18.461], [0.51, 2.105, 18.462], [-3.344, 8.786, 19.298], [2.385, 6.092, 19.273], [-6.474, 6.984, 19.29], [-0.744, 4.286, 19.27], [0.076, 6.474, 19.874], [5.814, 3.759, 19.877], [-3.049, 4.67, 19.873], [2.686, 1.953, 19.875], [-1.178, 8.652, 20.725], [-1.699, 2.331, 20.691], [-4.31, 6.844, 20.725], [1.426, 4.137, 20.692], [-1.444, 5.498, 21.712], [4.301, 2.769, 21.716], [1.683, 7.305, 21.712], [1.173, 0.964, 21.713], [-2.791, 7.83, 22.565], [2.951, 5.113, 22.514], [-5.92, 6.028, 22.57], [-0.177, 3.307, 22.514], [-0.484, 7.449, 23.156], [-0.996, 1.115, 23.109], [-3.611, 5.643, 23.155], [2.131, 2.92, 23.109], [-1.832, 9.765, 24.01], [-2.346, 3.456, 23.921], [-4.947, 7.966, 24.013], [0.783, 5.261, 23.92]]}, "structure_relaxed_in_r2scan": {"lattice_angstrom": [[6.256, 3.612, 0.0], [-8.341, 7.223, 0.0], [0.154, -2.666, 40.441]], "species": ["Ti", "Ti", "Ti", "Ti", "Si", "Si", "Si", "Si", "Si", "Si", "Si", "Si", "Ti", "Ti", "Ti", "Ti", "Ti", "Ti", "Ti", "Ti", "S", "S", "S", "S", "S", "S", "Ti", "Cd", "Cd", "Cd", "Cd", "Cd", "S", "S", "S", "S", "S", "Cd", "Cd", "Cd", "Cd", "Cd", "S", "S", "S", "S", "S", "Cd", "Cd", "Cd", "Cd", "Cd", "S", "S", "S", "S", "S", "Cd", "Cd", "Cd", "Cd", "Cd", "S", "S", "S", "S", "S", "Cd", "Cd", "Cd", "Cd", "Cd", "S", "S", "S", "S", "S", "Cd", "Cd", "Cd", "Cd", "Cd", "S", "S", "S", "S", "S", "Cd", "Cd", "Cd", "Cd", "Cd", "S", "S", "S", "S", "S", "S", "S", "Ti", "Ti", "Ti", "Ti", "Ti", "Ti", "Ti", "Ti", "Si", "Si", "Si", "Si", "Si", "Si", "Si", "Si", "Ti", "Ti", "Ti", "Ti", "Ti", "Ti", "Ti", "Ti", "Si", "Si", "Si", "Si", "Si", "Si", "Si", "Si", "Ti", "Ti", "Ti", "Ti", "Ti", "Ti", "Ti", "Ti", "Si", "Si", "Si", "Si", "Si", "Si", "Si", "Si", "Ti", "Ti", "Ti", "Ti"], "cartesian_positions_angstrom": [[-2.763, 2.952, -15.56], [0.364, 4.771, -15.565], [-5.386, 7.5, -15.456], [-2.251, 9.285, -15.466], [-0.889, 6.94, -14.798], [-4.016, 5.131, -14.808], [1.704, 2.424, -14.63], [4.857, 4.19, -14.537], [2.512, 4.652, -14.181], [-0.622, 2.849, -14.19], [-6.31, 5.48, -14.16], [-3.179, 7.287, -14.151], [1.3, 6.796, -13.403], [-1.853, 4.987, -13.403], [-4.57, 9.45, -13.111], [-7.519, 7.755, -13.103], [0.906, 3.807, -12.422], [-2.18, 1.973, -12.366], [-4.632, 6.164, -12.397], [-1.479, 7.973, -12.369], [-3.352, 4.073, -11.629], [-0.244, 5.915, -11.63], [3.002, 3.69, -11.137], [-3.654, 8.048, -11.153], [-0.076, 1.904, -11.105], [-6.796, 6.261, -11.131], [-6.055, 8.555, -10.878], [-0.034, 7.176, -9.18], [-2.124, 3.571, -9.214], [-2.086, 10.829, -8.933], [2.096, 3.761, -8.64], [-4.026, 7.148, -8.65], [-6.17, 8.462, -8.114], [-4.21, 4.72, -8.11], [-0.102, 4.805, -8.101], [4.254, 4.893, -8.01], [-1.967, 8.443, -8.016], [-6.256, 8.427, -5.5], [-4.17, 4.816, -5.5], [-2.085, 8.427, -5.5], [4.17, 4.816, -5.5], [0.0, 4.816, -5.5], [-4.17, 7.223, -4.666], [-2.085, 3.612, -4.666], [0.0, 7.223, -4.666], [0.0, 0.0, -4.666], [2.085, 3.612, -4.666], [-4.17, 7.223, -2.112], [-2.085, 3.612, -2.112], [0.0, 7.223, -2.112], [0.0, 0.0, -2.112], [2.085, 3.612, -2.112], [-6.256, 8.427, -1.277], [-4.17, 4.816, -1.277], [-2.085, 8.427, -1.277], [4.17, 4.816, -1.277], [0.0, 4.816, -1.277], [-6.256, 8.427, 1.277], [-4.17, 4.816, 1.277], [-2.085, 8.427, 1.277], [4.17, 4.816, 1.277], [0.0, 4.816, 1.277], [-4.17, 7.223, 2.112], [-2.085, 3.612, 2.112], [0.0, 7.223, 2.112], [0.0, 0.0, 2.112], [2.085, 3.612, 2.112], [-4.17, 7.223, 4.666], [-2.085, 3.612, 4.666], [0.0, 7.223, 4.666], [0.0, 0.0, 4.666], [2.085, 3.612, 4.666], [-6.256, 8.427, 5.5], [-4.17, 4.816, 5.5], [-2.085, 8.427, 5.5], [4.17, 4.816, 5.5], [0.0, 4.816, 5.5], [-6.24, 8.43, 8.033], [-2.082, 8.456, 8.06], [4.183, 4.794, 8.068], [-4.251, 4.817, 8.057], [0.008, 4.813, 8.091], [2.093, 3.603, 8.838], [-4.157, 7.202, 8.799], [-2.141, 3.632, 8.862], [-0.038, 7.204, 8.966], [-8.307, 7.264, 9.016], [3.354, 2.896, 11.08], [-3.606, 7.739, 11.349], [-2.291, 3.623, 11.335], [0.84, 0.673, 11.414], [-0.818, 7.481, 11.403], [-5.814, 6.058, 12.224], [0.017, 3.008, 12.293], [3.046, 5.032, 12.381], [0.161, 6.321, 13.623], [-3.016, 4.652, 13.603], [-2.432, 10.731, 13.689], [2.79, 1.766, 13.747], [1.462, 4.111, 14.078], [-1.59, 2.135, 14.127], [-1.032, 8.674, 14.21], [-4.432, 6.749, 14.226], [1.695, 7.284, 15.28], [-1.43, 5.484, 15.263], [4.304, 2.722, 15.341], [1.18, 0.913, 15.348], [-2.774, 7.799, 15.926], [2.946, 5.114, 15.993], [-0.178, 3.312, 15.975], [-5.917, 6.01, 16.066], [-3.626, 5.665, 16.669], [-0.506, 7.469, 16.673], [-1.025, 1.149, 16.69], [2.097, 2.959, 16.693], [-2.348, 3.465, 17.45], [0.768, 5.274, 17.45], [-1.846, 9.761, 17.465], [-4.94, 7.969, 17.462], [-2.103, 6.628, 18.488], [3.631, 3.916, 18.486], [-5.226, 4.822, 18.498], [0.505, 2.117, 18.496], [-3.35, 8.792, 19.294], [2.38, 6.097, 19.275], [-6.48, 6.989, 19.286], [-0.747, 4.291, 19.28], [0.076, 6.473, 19.882], [5.816, 3.75, 19.876], [-3.048, 4.666, 19.883], [2.691, 1.944, 19.876], [-1.178, 8.648, 20.697], [-1.701, 2.325, 20.673], [-4.311, 6.837, 20.697], [1.43, 4.132, 20.672], [-1.444, 5.493, 21.716], [4.302, 2.765, 21.708], [1.683, 7.301, 21.716], [1.173, 0.959, 21.704], [-2.79, 7.821, 22.532], [2.952, 5.105, 22.487], [-5.922, 6.024, 22.542], [-0.175, 3.297, 22.484], [-0.494, 7.46, 23.13], [-1.0, 1.115, 23.072], [-3.622, 5.652, 23.13], [2.128, 2.92, 23.07], [-1.847, 9.772, 23.944], [-2.35, 3.466, 23.861], [-4.953, 7.977, 23.947], [0.769, 5.267, 23.857]]}}, {"contact_face": "(100)", "contact_strains_percent": [-0.6, -2.5], "area_angstrom2": 105.4, "formula": "Cd48S57Si60Ti74", "electron_barrier_eV": -0.1, "hole_barrier_eV": 2.27, "interface_energy_J_per_m2": -0.26, "rough_electron_barrier_at_the_opposite_face_eV": 0.0, "depth_of_the_deepest_atom_whose_bonding_differs_from_the_bulks_angstrom": 4.2, "k_mesh": [4, 2, 1], "largest_force_eV_per_angstrom": 0.064, "relaxation_settled": true, "thickest_mixed_layer_angstrom": 1.4, "contact_atoms": 134, "contact_atoms_over_3.6_angstrom_from_the_semiconductors": 95, "structure_from_the_learned_potential": {"lattice_angstrom": [[6.256, 3.612, 0.0], [-10.426, 10.835, 0.0], [-4.35, -0.401, 43.573]], "species": ["Si", "Si", "Si", "Si", "Si", "Si", "Si", "Si", "Si", "Si", "Si", "Si", "Ti", "Ti", "Ti", "Ti", "Ti", "Ti", "Ti", "Ti", "Ti", "Ti", "Ti", "Ti", "S", "S", "S", "S", "S", "S", "S", "S", "Ti", "Cd", "Cd", "Cd", "Cd", "Cd", "Cd", "Cd", "S", "S", "S", "S", "S", "S", "S", "Cd", "Cd", "Cd", "Cd", "Cd", "Cd", "Cd", "S", "S", "S", "S", "S", "S", "S", "Cd", "Cd", "Cd", "Cd", "Cd", "Cd", "Cd", "S", "S", "S", "S", "S", "S", "S", "Cd", "Cd", "Cd", "Cd", "Cd", "Cd", "Cd", "S", "S", "S", "S", "S", "S", "S", "Cd", "Cd", "Cd", "Cd", "Cd", "Cd", "Cd", "S", "S", "S", "S", "S", "S", "S", "Cd", "Cd", "Cd", "Cd", "Cd", "Cd", "Cd", "S", "S", "S", "S", "S", "S", "S", "Cd", "Cd", "Cd", "Cd", "Cd", "Cd", "Ti", "S", "S", "S", "S", "S", "S", "S", "Ti", "Ti", "Ti", "Ti", "Ti", "Ti", "Ti", "Ti", "Ti", "Ti", "Ti", "Ti", "Si", "Si", "Si", "Si", "Si", "Si", "Si", "Si", "Si", "Si", "Si", "Si", "Ti", "Ti", "Ti", "Ti", "Ti", "Ti", "Ti", "Ti", "Ti", "Ti", "Ti", "Ti", "Si", "Si", "Si", "Si", "Si", "Si", "Si", "Si", "Si", "Si", "Si", "Si", "Ti", "Ti", "Ti", "Ti", "Ti", "Ti", "Ti", "Ti", "Ti", "Ti", "Ti", "Ti", "Si", "Si", "Si", "Si", "Si", "Si", "Si", "Si", "Si", "Si", "Si", "Si", "Ti", "Ti", "Ti", "Ti", "Ti", "Ti", "Ti", "Ti", "Ti", "Ti", "Ti", "Ti", "Si", "Si", "Si", "Si", "Si", "Si", "Si", "Si", "Si", "Si", "Si", "Si", "Ti", "Ti", "Ti", "Ti", "Ti", "Ti", "Ti", "Ti", "Ti", "Ti", "Ti", "Ti"], "cartesian_positions_angstrom": [[-2.18, 5.124, -14.91], [0.948, 6.93, -14.901], [3.373, 2.73, -14.817], [0.254, 0.923, -14.818], [-1.472, 11.155, -14.676], [-4.607, 9.36, -14.653], [-2.304, 8.968, -14.278], [-5.424, 7.163, -14.264], [0.086, 4.806, -14.288], [3.215, 6.618, -14.291], [-4.754, 13.214, -14.215], [-7.911, 11.448, -14.036], [-1.147, 6.933, -13.408], [4.362, 4.641, -13.382], [-4.254, 5.12, -13.394], [1.223, 2.83, -13.351], [-3.521, 11.181, -13.073], [-6.68, 9.333, -13.035], [1.588, 5.811, -12.596], [-1.547, 4.022, -12.585], [-0.7, 9.785, -12.488], [-3.806, 7.986, -12.463], [-6.386, 12.813, -12.378], [-9.861, 10.793, -12.336], [-0.43, 2.116, -11.652], [-2.662, 5.985, -11.656], [0.421, 7.764, -11.653], [2.684, 3.868, -11.608], [-8.461, 9.177, -11.473], [-5.743, 10.85, -11.354], [-5.75, 7.719, -11.119], [-2.764, 9.802, -11.112], [-4.027, 11.994, -10.385], [-0.249, 0.261, -9.507], [-4.121, 7.258, -9.11], [0.108, 7.238, -9.062], [2.187, 3.588, -8.959], [-6.505, 10.748, -8.731], [-1.897, 10.607, -8.667], [-2.05, 3.702, -8.644], [0.107, 4.854, -8.192], [1.917, 1.223, -8.136], [-4.171, 4.899, -8.12], [-4.155, 11.905, -8.068], [4.171, 4.883, -8.074], [-2.015, 8.204, -8.055], [-6.222, 8.391, -7.98], [-8.341, 12.039, -5.5], [-6.256, 8.427, -5.5], [-4.17, 12.039, -5.5], [-4.17, 4.816, -5.5], [-2.085, 8.427, -5.5], [4.17, 4.816, -5.5], [0.0, 4.816, -5.5], [-6.256, 10.835, -4.666], [-4.17, 7.223, -4.666], [-2.085, 10.835, -4.666], [-2.085, 3.612, -4.666], [0.0, 7.223, -4.666], [0.0, 0.0, -4.666], [2.085, 3.612, -4.666], [-6.256, 10.835, -2.112], [-4.17, 7.223, -2.112], [-2.085, 10.835, -2.112], [-2.085, 3.612, -2.112], [0.0, 7.223, -2.112], [0.0, 0.0, -2.112], [2.085, 3.612, -2.112], [-8.341, 12.039, -1.277], [-6.256, 8.427, -1.277], [-4.17, 12.039, -1.277], [-4.17, 4.816, -1.277], [-2.085, 8.427, -1.277], [4.17, 4.816, -1.277], [0.0, 4.816, -1.277], [-8.341, 12.039, 1.277], [-6.256, 8.427, 1.277], [-4.17, 12.039, 1.277], [-4.17, 4.816, 1.277], [-2.085, 8.427, 1.277], [4.17, 4.816, 1.277], [0.0, 4.816, 1.277], [-6.256, 10.835, 2.112], [-4.17, 7.223, 2.112], [-2.085, 10.835, 2.112], [-2.085, 3.612, 2.112], [0.0, 7.223, 2.112], [0.0, 0.0, 2.112], [2.085, 3.612, 2.112], [-6.256, 10.835, 4.666], [-4.17, 7.223, 4.666], [-2.085, 10.835, 4.666], [-2.085, 3.612, 4.666], [0.0, 7.223, 4.666], [0.0, 0.0, 4.666], [2.085, 3.612, 4.666], [-8.341, 12.039, 5.5], [-6.256, 8.427, 5.5], [-4.17, 12.039, 5.5], [-4.17, 4.816, 5.5], [-2.085, 8.427, 5.5], [4.17, 4.816, 5.5], [0.0, 4.816, 5.5], [-2.044, 8.239, 7.987], [-4.256, 12.138, 8.01], [4.163, 4.901, 8.029], [2.001, 1.206, 8.038], [-6.234, 8.423, 8.042], [-4.152, 4.814, 8.044], [-0.004, 4.793, 8.043], [-2.142, 10.742, 8.551], [-6.321, 10.85, 8.818], [2.111, 3.621, 8.843], [0.059, 7.196, 8.937], [-4.166, 7.22, 8.958], [-2.051, 3.641, 9.029], [6.199, 3.656, 9.145], [-3.154, 10.384, 10.727], [-1.262, 2.721, 11.321], [-5.96, 10.617, 11.349], [2.223, 4.015, 11.352], [-3.534, 6.606, 11.387], [-0.064, 7.924, 11.391], [-10.143, 10.942, 11.602], [-8.726, 9.068, 11.691], [-0.58, 5.2, 12.947], [2.572, 7.025, 12.959], [-5.492, 13.643, 12.972], [-6.095, 7.606, 12.977], [-8.542, 11.941, 12.97], [-2.923, 9.364, 13.046], [-4.097, 11.609, 13.523], [3.75, 4.946, 13.65], [-7.426, 9.694, 13.664], [0.616, 3.149, 13.662], [-4.913, 5.505, 13.67], [-1.773, 7.282, 13.671], [0.985, 6.137, 14.623], [-2.144, 4.33, 14.632], [-4.574, 8.526, 14.642], [-7.009, 12.772, 14.648], [-1.407, 10.367, 14.665], [-10.143, 10.979, 14.667], [-5.8, 10.739, 15.368], [-0.273, 8.322, 15.438], [2.15, 4.126, 15.429], [-0.979, 2.317, 15.438], [-3.402, 6.514, 15.438], [-2.718, 12.547, 15.462], [-3.566, 10.43, 16.08], [1.984, 8.021, 16.095], [-1.141, 6.216, 16.095], [4.412, 3.819, 16.09], [1.287, 2.021, 16.093], [-6.698, 8.65, 16.099], [-5.516, 6.578, 16.952], [-7.932, 10.804, 16.942], [0.043, 4.168, 16.958], [-2.386, 8.377, 16.956], [-4.834, 12.591, 16.949], [3.167, 5.971, 16.957], [0.389, 7.177, 17.902], [-2.044, 11.393, 17.894], [-0.305, 1.161, 17.886], [-2.739, 5.373, 17.903], [-5.163, 9.599, 17.889], [2.825, 2.967, 17.892], [-0.782, 9.219, 18.798], [-3.213, 13.434, 18.788], [-1.478, 3.193, 18.802], [-3.912, 7.414, 18.798], [-6.341, 11.624, 18.802], [1.651, 4.998, 18.803], [2.5, 7.138, 19.378], [-6.188, 7.75, 19.371], [1.805, 1.124, 19.372], [-0.627, 5.332, 19.378], [-3.06, 9.553, 19.376], [4.935, 2.93, 19.374], [-4.931, 5.569, 20.287], [-7.366, 9.784, 20.297], [0.631, 3.156, 20.299], [-1.804, 7.373, 20.286], [-4.234, 11.593, 20.295], [3.758, 4.962, 20.3], [0.979, 6.163, 21.212], [-1.458, 10.39, 21.209], [-10.143, 10.984, 21.211], [-2.149, 4.357, 21.212], [-4.587, 8.584, 21.21], [-7.015, 12.791, 21.212], [-0.28, 8.348, 22.117], [-2.716, 12.572, 22.14], [-0.97, 2.321, 22.133], [-3.408, 6.543, 22.117], [-5.843, 10.766, 22.137], [2.157, 4.127, 22.134], [1.998, 8.013, 22.69], [-6.692, 8.623, 22.702], [1.309, 1.986, 22.712], [-1.129, 6.207, 22.691], [-3.564, 10.429, 22.701], [4.436, 3.793, 22.715], [-5.516, 6.583, 23.594], [-7.944, 10.794, 23.651], [0.048, 4.167, 23.608], [-2.388, 8.389, 23.594], [-4.817, 12.598, 23.649], [3.176, 5.973, 23.607], [0.395, 7.178, 24.52], [-2.045, 11.412, 24.54], [-0.289, 1.152, 24.556], [-2.734, 5.372, 24.52], [-5.175, 9.605, 24.538], [2.832, 2.952, 24.557], [-0.787, 9.23, 25.417], [-3.208, 13.433, 25.501], [-1.473, 3.188, 25.445], [-3.915, 7.425, 25.416], [-6.336, 11.626, 25.503], [1.66, 4.996, 25.445], [2.505, 7.137, 26.0], [-6.191, 7.759, 26.003], [1.813, 1.121, 26.09], [-0.624, 5.333, 25.997], [-3.064, 9.566, 26.0], [4.938, 2.934, 26.07], [-4.929, 5.571, 26.874], [-7.361, 9.785, 27.004], [0.628, 3.166, 26.941], [-1.806, 7.377, 26.876], [-4.228, 11.598, 27.009], [3.762, 4.963, 26.964], [0.978, 6.168, 27.827], [-1.456, 10.391, 27.827], [-10.159, 10.962, 27.947], [-2.153, 4.362, 27.828], [-4.579, 8.585, 27.827], [-6.975, 12.795, 27.94]]}, "structure_relaxed_in_r2scan": {"lattice_angstrom": [[6.256, 3.612, 0.0], [-10.426, 10.835, 0.0], [-4.39, -0.365, 43.446]], "species": ["Si", "Si", "Si", "Si", "Si", "Si", "Si", "Si", "Si", "Si", "Si", "Si", "Ti", "Ti", "Ti", "Ti", "Ti", "Ti", "Ti", "Ti", "Ti", "Ti", "Ti", "Ti", "S", "S", "S", "S", "S", "S", "S", "S", "Ti", "Cd", "Cd", "Cd", "Cd", "Cd", "Cd", "Cd", "S", "S", "S", "S", "S", "S", "S", "Cd", "Cd", "Cd", "Cd", "Cd", "Cd", "Cd", "S", "S", "S", "S", "S", "S", "S", "Cd", "Cd", "Cd", "Cd", "Cd", "Cd", "Cd", "S", "S", "S", "S", "S", "S", "S", "Cd", "Cd", "Cd", "Cd", "Cd", "Cd", "Cd", "S", "S", "S", "S", "S", "S", "S", "Cd", "Cd", "Cd", "Cd", "Cd", "Cd", "Cd", "S", "S", "S", "S", "S", "S", "S", "Cd", "Cd", "Cd", "Cd", "Cd", "Cd", "Cd", "S", "S", "S", "S", "S", "S", "S", "Cd", "Cd", "Cd", "Cd", "Cd", "Cd", "Ti", "S", "S", "S", "S", "S", "S", "S", "Ti", "Ti", "Ti", "Ti", "Ti", "Ti", "Ti", "Ti", "Ti", "Ti", "Ti", "Ti", "Si", "Si", "Si", "Si", "Si", "Si", "Si", "Si", "Si", "Si", "Si", "Si", "Ti", "Ti", "Ti", "Ti", "Ti", "Ti", "Ti", "Ti", "Ti", "Ti", "Ti", "Ti", "Si", "Si", "Si", "Si", "Si", "Si", "Si", "Si", "Si", "Si", "Si", "Si", "Ti", "Ti", "Ti", "Ti", "Ti", "Ti", "Ti", "Ti", "Ti", "Ti", "Ti", "Ti", "Si", "Si", "Si", "Si", "Si", "Si", "Si", "Si", "Si", "Si", "Si", "Si", "Ti", "Ti", "Ti", "Ti", "Ti", "Ti", "Ti", "Ti", "Ti", "Ti", "Ti", "Ti", "Si", "Si", "Si", "Si", "Si", "Si", "Si", "Si", "Si", "Si", "Si", "Si", "Ti", "Ti", "Ti", "Ti", "Ti", "Ti", "Ti", "Ti", "Ti", "Ti", "Ti", "Ti"], "cartesian_positions_angstrom": [[-2.15, 5.098, -14.817], [0.981, 6.892, -14.802], [3.402, 2.701, -14.758], [0.288, 0.895, -14.765], [-1.418, 11.118, -14.641], [-4.588, 9.347, -14.556], [-2.28, 8.94, -14.21], [-5.399, 7.132, -14.21], [0.105, 4.778, -14.141], [3.25, 6.592, -14.213], [-4.737, 13.2, -14.16], [-7.876, 11.426, -13.982], [-1.127, 6.907, -13.327], [4.412, 4.588, -13.334], [-4.23, 5.102, -13.324], [1.274, 2.778, -13.298], [-3.384, 11.211, -13.103], [-6.686, 9.238, -12.966], [1.67, 5.798, -12.474], [-1.559, 3.969, -12.403], [-0.664, 9.741, -12.445], [-3.813, 7.949, -12.398], [-6.351, 12.78, -12.304], [-9.836, 10.779, -12.291], [-0.35, 2.046, -11.616], [-2.655, 5.994, -11.617], [0.458, 7.72, -11.579], [2.735, 3.82, -11.551], [-8.484, 9.14, -11.411], [-5.969, 10.845, -11.09], [-5.792, 7.713, -11.064], [-2.84, 9.807, -11.129], [-4.044, 11.846, -10.357], [-0.478, 0.106, -9.5], [-4.102, 7.22, -9.054], [0.15, 7.2, -8.89], [2.081, 3.652, -8.78], [-6.587, 10.825, -8.569], [-1.831, 10.676, -8.754], [-2.188, 3.648, -9.467], [-0.07, 4.806, -8.149], [1.786, 1.229, -8.079], [-4.112, 4.882, -8.082], [-4.202, 11.973, -8.049], [4.107, 4.95, -8.07], [-2.013, 8.289, -8.037], [-6.184, 8.445, -7.943], [-8.341, 12.039, -5.5], [-6.256, 8.427, -5.5], [-4.17, 12.039, -5.5], [-4.17, 4.816, -5.5], [-2.085, 8.427, -5.5], [4.17, 4.816, -5.5], [0.0, 4.816, -5.5], [-6.256, 10.835, -4.666], [-4.17, 7.223, -4.666], [-2.085, 10.835, -4.666], [-2.085, 3.612, -4.666], [0.0, 7.223, -4.666], [0.0, 0.0, -4.666], [2.085, 3.612, -4.666], [-6.256, 10.835, -2.112], [-4.17, 7.223, -2.112], [-2.085, 10.835, -2.112], [-2.085, 3.612, -2.112], [0.0, 7.223, -2.112], [0.0, 0.0, -2.112], [2.085, 3.612, -2.112], [-8.341, 12.039, -1.277], [-6.256, 8.427, -1.277], [-4.17, 12.039, -1.277], [-4.17, 4.816, -1.277], [-2.085, 8.427, -1.277], [4.17, 4.816, -1.277], [0.0, 4.816, -1.277], [-8.341, 12.039, 1.277], [-6.256, 8.427, 1.277], [-4.17, 12.039, 1.277], [-4.17, 4.816, 1.277], [-2.085, 8.427, 1.277], [4.17, 4.816, 1.277], [0.0, 4.816, 1.277], [-6.256, 10.835, 2.112], [-4.17, 7.223, 2.112], [-2.085, 10.835, 2.112], [-2.085, 3.612, 2.112], [0.0, 7.223, 2.112], [0.0, 0.0, 2.112], [2.085, 3.612, 2.112], [-6.256, 10.835, 4.666], [-4.17, 7.223, 4.666], [-2.085, 10.835, 4.666], [-2.085, 3.612, 4.666], [0.0, 7.223, 4.666], [0.0, 0.0, 4.666], [2.085, 3.612, 4.666], [-8.341, 12.039, 5.5], [-6.256, 8.427, 5.5], [-4.17, 12.039, 5.5], [-4.17, 4.816, 5.5], [-2.085, 8.427, 5.5], [4.17, 4.816, 5.5], [0.0, 4.816, 5.5], [-2.054, 8.268, 8.006], [-4.238, 12.155, 8.03], [4.176, 4.892, 8.05], [1.992, 1.213, 8.063], [-6.235, 8.42, 8.07], [-4.15, 4.81, 8.06], [-0.002, 4.807, 8.063], [-2.146, 10.747, 8.602], [-6.315, 10.858, 8.807], [2.113, 3.631, 8.837], [0.047, 7.209, 8.926], [-4.162, 7.217, 8.942], [-2.053, 3.64, 9.015], [6.203, 3.671, 9.158], [-3.227, 10.536, 10.812], [-1.273, 2.72, 11.348], [-6.017, 10.628, 11.365], [2.236, 4.017, 11.392], [-3.527, 6.592, 11.418], [-0.018, 7.941, 11.43], [-10.174, 11.03, 11.678], [-8.636, 9.172, 11.664], [-0.566, 5.198, 12.969], [2.581, 7.014, 12.989], [-5.466, 13.61, 13.003], [-6.082, 7.582, 13.026], [-8.531, 11.942, 13.021], [-2.908, 9.354, 13.079], [-4.077, 11.573, 13.59], [3.778, 4.929, 13.688], [-7.396, 9.659, 13.706], [0.621, 3.125, 13.692], [-4.898, 5.494, 13.736], [-1.752, 7.278, 13.726], [0.987, 6.143, 14.657], [-2.139, 4.334, 14.656], [-4.574, 8.527, 14.669], [-6.996, 12.785, 14.687], [-1.393, 10.362, 14.703], [-10.146, 10.982, 14.702], [-5.794, 10.727, 15.407], [-0.262, 8.31, 15.492], [2.157, 4.121, 15.46], [-0.975, 2.318, 15.471], [-3.39, 6.509, 15.486], [-2.702, 12.542, 15.495], [-3.558, 10.424, 16.111], [1.998, 8.008, 16.138], [-1.128, 6.2, 16.137], [4.423, 3.817, 16.12], [1.293, 2.009, 16.117], [-6.685, 8.639, 16.142], [-5.507, 6.569, 17.007], [-7.925, 10.8, 16.98], [0.058, 4.156, 17.013], [-2.377, 8.37, 17.006], [-4.827, 12.588, 16.983], [3.178, 5.96, 17.014], [0.397, 7.171, 17.953], [-2.034, 11.386, 17.924], [-0.296, 1.158, 17.915], [-2.729, 5.366, 17.954], [-5.15, 9.594, 17.927], [2.833, 2.961, 17.913], [-0.779, 9.214, 18.834], [-3.209, 13.428, 18.806], [-1.472, 3.187, 18.837], [-3.907, 7.408, 18.832], [-6.336, 11.621, 18.818], [1.659, 4.989, 18.839], [2.506, 7.133, 19.402], [-6.183, 7.747, 19.386], [1.809, 1.123, 19.377], [-0.621, 5.326, 19.401], [-3.054, 9.548, 19.39], [4.937, 2.929, 19.378], [-4.928, 5.566, 20.296], [-7.364, 9.784, 20.298], [0.634, 3.153, 20.314], [-1.802, 7.37, 20.296], [-4.233, 11.592, 20.295], [3.763, 4.959, 20.313], [0.983, 6.161, 21.228], [-1.454, 10.389, 21.222], [-10.141, 10.985, 21.206], [-2.145, 4.355, 21.227], [-4.582, 8.581, 21.224], [-7.014, 12.792, 21.209], [-0.277, 8.344, 22.123], [-2.714, 12.569, 22.135], [-0.968, 2.318, 22.141], [-3.404, 6.538, 22.123], [-5.84, 10.763, 22.134], [2.159, 4.124, 22.14], [2.002, 8.004, 22.679], [-6.688, 8.617, 22.678], [1.316, 1.977, 22.692], [-1.125, 6.199, 22.68], [-3.56, 10.42, 22.677], [4.443, 3.782, 22.694], [-5.515, 6.579, 23.581], [-7.936, 10.786, 23.628], [0.055, 4.157, 23.59], [-2.386, 8.383, 23.583], [-4.807, 12.588, 23.63], [3.182, 5.963, 23.588], [0.398, 7.173, 24.508], [-2.039, 11.398, 24.504], [-0.285, 1.144, 24.534], [-2.732, 5.367, 24.507], [-5.168, 9.593, 24.506], [2.839, 2.948, 24.533], [-0.786, 9.222, 25.401], [-3.2, 13.421, 25.464], [-1.472, 3.182, 25.421], [-3.916, 7.417, 25.399], [-6.328, 11.612, 25.464], [1.66, 4.992, 25.42], [2.507, 7.13, 25.959], [-6.195, 7.756, 25.963], [1.815, 1.117, 26.029], [-0.623, 5.325, 25.959], [-3.068, 9.563, 25.96], [4.943, 2.925, 26.022], [-4.927, 5.556, 26.84], [-7.365, 9.788, 26.95], [0.632, 3.157, 26.882], [-1.807, 7.366, 26.833], [-4.22, 11.6, 26.947], [3.765, 4.951, 26.907], [0.98, 6.179, 27.775], [-1.466, 10.399, 27.779], [-10.152, 10.973, 27.878], [-2.171, 4.37, 27.78], [-4.586, 8.578, 27.779], [-6.984, 12.79, 27.867]]}}, {"contact_face": "(101)", "contact_strains_percent": [1.7, -0.6], "area_angstrom2": 60.2, "formula": "Cd28S33Si25Ti32", "electron_barrier_eV": 0.68, "hole_barrier_eV": 1.48, "interface_energy_J_per_m2": 0.09, "rough_electron_barrier_at_the_opposite_face_eV": -0.37, "depth_of_the_deepest_atom_whose_bonding_differs_from_the_bulks_angstrom": 4.1, "k_mesh": [4, 4, 1], "largest_force_eV_per_angstrom": 0.086, "relaxation_settled": true, "thickest_mixed_layer_angstrom": 1.1, "contact_atoms": 57, "contact_atoms_over_3.6_angstrom_from_the_semiconductors": 35, "structure_from_the_learned_potential": {"lattice_angstrom": [[6.256, 3.612, 0.0], [-4.17, 7.223, 0.0], [-0.361, 3.937, 40.074]], "species": ["Si", "Si", "Ti", "Si", "Si", "Ti", "Ti", "Ti", "Ti", "Ti", "Ti", "Ti", "S", "Si", "S", "S", "S", "Ti", "Cd", "Cd", "Cd", "Cd", "S", "S", "S", "S", "Cd", "Cd", "Cd", "Cd", "S", "S", "S", "S", "Cd", "Cd", "Cd", "Cd", "S", "S", "S", "S", "Cd", "Cd", "Cd", "Cd", "S", "S", "S", "S", "Cd", "Cd", "Cd", "Cd", "S", "S", "S", "S", "Cd", "Cd", "Cd", "Cd", "S", "S", "S", "S", "Cd", "Cd", "Cd", "Cd", "S", "S", "S", "S", "Ti", "S", "Ti", "Ti", "Ti", "Ti", "Si", "Ti", "Ti", "Si", "Si", "Si", "Si", "Si", "Ti", "Ti", "Si", "Si", "Ti", "Ti", "Ti", "Ti", "Ti", "Ti", "Si", "Si", "Si", "Si", "Si", "Si", "Si", "Si", "Ti", "Ti", "Ti", "Ti", "Ti", "Ti", "Ti", "Ti", "Si", "Si", "Si", "Si"], "cartesian_positions_angstrom": [[3.693, 2.453, -14.579], [0.52, 0.653, -14.568], [-2.228, 5.466, -14.245], [3.367, 6.557, -14.228], [0.268, 4.703, -14.192], [0.86, 7.275, -14.176], [-0.636, 2.485, -13.199], [2.606, 4.338, -13.121], [-1.802, 8.309, -12.856], [1.354, 10.218, -12.622], [2.987, 7.389, -11.926], [-0.206, 5.529, -11.915], [-2.565, 6.143, -11.876], [0.505, 7.944, -11.681], [3.317, 2.699, -11.319], [-0.964, 3.358, -10.97], [1.965, 5.391, -10.947], [4.208, 4.865, -10.724], [-4.01, 7.103, -9.485], [0.032, 7.284, -9.112], [2.027, 3.52, -8.568], [-2.084, 3.665, -8.405], [4.258, 4.75, -8.156], [-2.118, 8.308, -8.118], [2.068, 8.502, -8.073], [0.034, 4.926, -8.0], [2.085, 8.427, -5.5], [-2.085, 8.427, -5.5], [4.17, 4.816, -5.5], [0.0, 4.816, -5.5], [-2.085, 3.612, -4.666], [0.0, 7.223, -4.666], [0.0, 0.0, -4.666], [2.085, 3.612, -4.666], [-2.085, 3.612, -2.112], [0.0, 7.223, -2.112], [0.0, 0.0, -2.112], [2.085, 3.612, -2.112], [2.085, 8.427, -1.277], [-2.085, 8.427, -1.277], [4.17, 4.816, -1.277], [0.0, 4.816, -1.277], [2.085, 8.427, 1.277], [-2.085, 8.427, 1.277], [4.17, 4.816, 1.277], [0.0, 4.816, 1.277], [-2.085, 3.612, 2.112], [0.0, 7.223, 2.112], [0.0, 0.0, 2.112], [2.085, 3.612, 2.112], [-2.085, 3.612, 4.666], [0.0, 7.223, 4.666], [0.0, 0.0, 4.666], [2.085, 3.612, 4.666], [2.085, 8.427, 5.5], [-2.085, 8.427, 5.5], [4.17, 4.816, 5.5], [0.0, 4.816, 5.5], [2.158, 8.257, 8.028], [2.061, 1.317, 8.029], [4.161, 4.718, 8.046], [-0.045, 4.832, 8.073], [2.134, 10.736, 8.732], [-0.067, 7.267, 8.877], [2.027, 3.681, 8.976], [4.227, 7.099, 9.022], [0.087, 0.828, 11.103], [0.761, 7.961, 11.213], [3.141, 6.806, 11.397], [1.626, 2.935, 11.554], [4.234, 3.131, 11.837], [0.482, 4.141, 13.804], [3.748, 5.73, 13.82], [-2.999, 6.236, 14.085], [5.044, 3.198, 14.075], [0.275, 8.053, 14.152], [2.589, 7.619, 15.027], [-0.608, 5.902, 15.035], [-0.764, 2.682, 15.418], [2.318, 4.467, 15.42], [1.581, 2.159, 16.351], [-3.254, 6.87, 16.438], [-0.101, 8.695, 16.462], [4.691, 3.985, 16.449], [-1.853, 4.489, 16.794], [1.269, 6.288, 16.801], [-0.979, 6.572, 17.585], [2.164, 8.36, 17.589], [3.559, 5.954, 17.936], [0.417, 4.16, 17.943], [-0.186, 1.654, 17.931], [2.894, 3.439, 17.934], [1.071, 10.252, 18.956], [-2.054, 8.442, 18.973], [0.836, 7.047, 19.372], [-2.292, 5.241, 19.37], [2.537, 4.103, 20.382], [-0.591, 2.297, 20.381], [3.169, 6.62, 20.391], [0.041, 4.816, 20.394], [-0.244, 8.925, 20.756], [-3.375, 7.116, 20.755], [4.814, 3.771, 21.549], [1.688, 1.963, 21.549], [1.405, 6.066, 21.906], [-1.728, 4.267, 21.9], [2.033, 8.583, 21.915], [-1.092, 6.781, 21.913], [3.741, 5.652, 22.934], [0.595, 3.835, 22.926], [3.496, 2.442, 23.342], [0.366, 0.634, 23.336], [1.034, 6.719, 24.363], [-2.112, 4.924, 24.354], [1.648, 9.237, 24.363], [-1.469, 7.43, 24.354], [2.406, 4.33, 24.697], [-0.703, 2.514, 24.724]]}, "structure_relaxed_in_r2scan": {"lattice_angstrom": [[6.256, 3.612, 0.0], [-4.17, 7.223, 0.0], [-0.396, 4.004, 40.07]], "species": ["Si", "Si", "Ti", "Si", "Si", "Ti", "Ti", "Ti", "Ti", "Ti", "Ti", "Ti", "S", "Si", "S", "S", "S", "Ti", "Cd", "Cd", "Cd", "Cd", "S", "S", "S", "S", "Cd", "Cd", "Cd", "Cd", "S", "S", "S", "S", "Cd", "Cd", "Cd", "Cd", "S", "S", "S", "S", "Cd", "Cd", "Cd", "Cd", "S", "S", "S", "S", "Cd", "Cd", "Cd", "Cd", "S", "S", "S", "S", "Cd", "Cd", "Cd", "Cd", "S", "S", "S", "S", "Cd", "Cd", "Cd", "Cd", "S", "S", "S", "S", "Ti", "S", "Ti", "Ti", "Ti", "Ti", "Si", "Ti", "Ti", "Si", "Si", "Si", "Si", "Si", "Ti", "Ti", "Si", "Si", "Ti", "Ti", "Ti", "Ti", "Ti", "Ti", "Si", "Si", "Si", "Si", "Si", "Si", "Si", "Si", "Ti", "Ti", "Ti", "Ti", "Ti", "Ti", "Ti", "Ti", "Si", "Si", "Si", "Si"], "cartesian_positions_angstrom": [[3.709, 2.428, -14.565], [0.529, 0.64, -14.586], [-2.217, 5.445, -14.233], [3.371, 6.554, -14.242], [0.273, 4.68, -14.192], [0.864, 7.255, -14.137], [-0.64, 2.461, -13.19], [2.625, 4.356, -13.116], [-1.818, 8.288, -12.881], [1.385, 10.214, -12.629], [2.99, 7.422, -11.942], [-0.227, 5.524, -11.93], [-2.576, 6.169, -11.881], [0.493, 7.969, -11.614], [3.299, 2.684, -11.346], [-0.971, 3.354, -10.961], [1.955, 5.391, -10.97], [4.194, 4.874, -10.736], [-4.018, 7.117, -9.528], [0.025, 7.309, -9.11], [2.02, 3.534, -8.628], [-2.079, 3.656, -8.423], [4.245, 4.743, -8.134], [-2.139, 8.326, -8.096], [2.086, 8.519, -8.06], [0.036, 4.939, -7.982], [2.085, 8.427, -5.5], [-2.085, 8.427, -5.5], [4.17, 4.816, -5.5], [0.0, 4.816, -5.5], [-2.085, 3.612, -4.666], [0.0, 7.223, -4.666], [0.0, 0.0, -4.666], [2.085, 3.612, -4.666], [-2.085, 3.612, -2.112], [0.0, 7.223, -2.112], [0.0, 0.0, -2.112], [2.085, 3.612, -2.112], [2.085, 8.427, -1.277], [-2.085, 8.427, -1.277], [4.17, 4.816, -1.277], [0.0, 4.816, -1.277], [2.085, 8.427, 1.277], [-2.085, 8.427, 1.277], [4.17, 4.816, 1.277], [0.0, 4.816, 1.277], [-2.085, 3.612, 2.112], [0.0, 7.223, 2.112], [0.0, 0.0, 2.112], [2.085, 3.612, 2.112], [-2.085, 3.612, 4.666], [0.0, 7.223, 4.666], [0.0, 0.0, 4.666], [2.085, 3.612, 4.666], [2.085, 8.427, 5.5], [-2.085, 8.427, 5.5], [4.17, 4.816, 5.5], [0.0, 4.816, 5.5], [2.148, 8.258, 8.044], [2.043, 1.309, 8.039], [4.16, 4.724, 8.057], [-0.047, 4.81, 8.085], [2.124, 10.731, 8.729], [-0.083, 7.25, 8.837], [2.028, 3.67, 8.967], [4.215, 7.098, 9.018], [0.034, 0.786, 11.146], [0.753, 7.927, 11.182], [3.139, 6.758, 11.444], [1.634, 2.872, 11.542], [4.204, 3.062, 11.817], [0.499, 4.159, 13.803], [3.83, 5.652, 13.832], [-2.976, 6.239, 14.11], [5.05, 3.175, 14.099], [0.302, 8.033, 14.178], [2.636, 7.578, 15.051], [-0.59, 5.903, 15.048], [-0.704, 2.699, 15.431], [2.325, 4.44, 15.424], [1.601, 2.145, 16.449], [-3.248, 6.84, 16.458], [-0.057, 8.688, 16.483], [4.713, 3.98, 16.454], [-1.831, 4.483, 16.8], [1.283, 6.271, 16.807], [-0.964, 6.569, 17.582], [2.19, 8.333, 17.609], [3.579, 5.94, 17.942], [0.435, 4.142, 17.973], [-0.186, 1.637, 17.96], [2.926, 3.441, 17.957], [1.088, 10.235, 18.964], [-2.039, 8.439, 18.989], [0.834, 7.048, 19.375], [-2.274, 5.255, 19.372], [2.536, 4.117, 20.39], [-0.587, 2.316, 20.391], [3.175, 6.624, 20.392], [0.047, 4.818, 20.403], [-0.238, 8.926, 20.76], [-3.369, 7.119, 20.756], [4.814, 3.781, 21.546], [1.691, 1.972, 21.552], [1.401, 6.09, 21.908], [-1.739, 4.291, 21.907], [2.031, 8.598, 21.93], [-1.096, 6.796, 21.931], [3.741, 5.661, 22.937], [0.592, 3.842, 22.92], [3.488, 2.474, 23.33], [0.358, 0.663, 23.31], [1.024, 6.765, 24.354], [-2.137, 4.975, 24.35], [1.631, 9.274, 24.368], [-1.48, 7.461, 24.356], [2.39, 4.362, 24.692], [-0.717, 2.544, 24.719]]}}, {"contact_face": "(100)", "contact_strains_percent": [5.8, -5.7], "area_angstrom2": 90.4, "formula": "Cd42S52Si50Ti60", "electron_barrier_eV": 0.24, "hole_barrier_eV": 1.92, "interface_energy_J_per_m2": -0.44, "rough_electron_barrier_at_the_opposite_face_eV": 0.02, "k_mesh": [4, 4, 1], "largest_force_eV_per_angstrom": 0.057, "relaxation_settled": true, "thickest_mixed_layer_angstrom": 0.0, "contact_atoms": 110, "contact_atoms_over_3.6_angstrom_from_the_semiconductors": 75, "structure_from_the_learned_potential": {"lattice_angstrom": [[-4.17, 7.223, 0.0], [-8.341, -7.223, 0.0], [3.393, 2.705, 44.129]], "species": ["Si", "Si", "Si", "Si", "Si", "Si", "Si", "Si", "Si", "Si", "Ti", "Ti", "Ti", "Ti", "Ti", "Ti", "Ti", "Ti", "Ti", "Ti", "S", "S", "S", "S", "S", "S", "S", "S", "Cd", "Cd", "Cd", "Cd", "Cd", "Cd", "S", "S", "S", "S", "S", "S", "Cd", "Cd", "Cd", "Cd", "Cd", "Cd", "S", "S", "S", "S", "S", "S", "Cd", "Cd", "Cd", "Cd", "Cd", "Cd", "S", "S", "S", "S", "S", "S", "Cd", "Cd", "Cd", "Cd", "Cd", "Cd", "S", "S", "S", "S", "S", "S", "Cd", "Cd", "Cd", "Cd", "Cd", "Cd", "S", "S", "S", "S", "S", "S", "Cd", "Cd", "Cd", "Cd", "Cd", "Cd", "S", "S", "S", "S", "S", "S", "Cd", "Cd", "Cd", "Cd", "Cd", "Cd", "S", "S", "S", "S", "S", "S", "S", "S", "Ti", "Ti", "Ti", "Ti", "Ti", "Ti", "Ti", "Ti", "Ti", "Ti", "Si", "Si", "Si", "Si", "Si", "Si", "Si", "Si", "Si", "Si", "Ti", "Ti", "Ti", "Ti", "Ti", "Ti", "Ti", "Ti", "Ti", "Ti", "Si", "Si", "Si", "Si", "Si", "Si", "Si", "Si", "Si", "Si", "Ti", "Ti", "Ti", "Ti", "Ti", "Ti", "Ti", "Ti", "Ti", "Ti", "Si", "Si", "Si", "Si", "Si", "Si", "Si", "Si", "Si", "Si", "Ti", "Ti", "Ti", "Ti", "Ti", "Ti", "Ti", "Ti", "Ti", "Ti", "Si", "Si", "Si", "Si", "Si", "Si", "Si", "Si", "Si", "Si", "Ti", "Ti", "Ti", "Ti", "Ti", "Ti", "Ti", "Ti", "Ti", "Ti"], "cartesian_positions_angstrom": [[-5.704, 2.236, -15.003], [-4.817, -3.52, -14.984], [-8.2, -2.118, -14.913], [-2.294, 0.736, -14.822], [-11.527, -0.74, -14.678], [-9.143, -0.086, -14.362], [-8.289, -5.86, -14.338], [-3.312, 2.77, -14.292], [-6.652, 4.252, -14.322], [-5.85, -1.572, -14.266], [-7.908, 1.955, -13.542], [-6.968, -3.834, -13.528], [-4.688, 0.496, -13.532], [-10.223, -2.417, -13.099], [-1.379, -0.935, -13.02], [-10.72, 0.695, -12.528], [-7.649, -0.916, -12.528], [-4.114, -2.412, -12.531], [-5.171, 3.177, -12.518], [-1.633, 1.94, -12.448], [-6.402, 1.114, -11.834], [-9.5, 2.751, -11.756], [-8.374, -3.363, -11.725], [-3.357, -0.03, -11.681], [-3.11, 3.534, -11.282], [-8.534, -6.864, -11.236], [-9.603, -0.734, -11.074], [-6.302, 4.592, -11.083], [-4.065, -0.007, -9.051], [-2.073, 3.692, -8.904], [-8.325, -0.092, -8.816], [-0.048, 0.023, -8.716], [-6.248, 3.604, -8.686], [-6.173, -3.729, -8.994], [-6.209, 1.143, -8.152], [-4.222, -2.381, -8.106], [-8.243, -2.522, -8.093], [-2.131, 1.277, -8.049], [-10.389, 1.173, -8.051], [-4.154, 4.85, -8.003], [-10.426, 1.204, -5.5], [-4.17, -2.408, -5.5], [-8.341, -2.408, -5.5], [-6.256, 1.204, -5.5], [-4.17, 4.816, -5.5], [-2.085, 1.204, -5.5], [-8.341, 0.0, -4.666], [-6.256, 3.612, -4.666], [-6.256, -3.612, -4.666], [-4.17, 0.0, -4.666], [-2.085, 3.612, -4.666], [0.0, 0.0, -4.666], [-8.341, 0.0, -2.112], [-6.256, 3.612, -2.112], [-6.256, -3.612, -2.112], [-4.17, 0.0, -2.112], [-2.085, 3.612, -2.112], [0.0, 0.0, -2.112], [-10.426, 1.204, -1.277], [-4.17, -2.408, -1.277], [-8.341, -2.408, -1.277], [-6.256, 1.204, -1.277], [-4.17, 4.816, -1.277], [-2.085, 1.204, -1.277], [-10.426, 1.204, 1.277], [-4.17, -2.408, 1.277], [-8.341, -2.408, 1.277], [-6.256, 1.204, 1.277], [-4.17, 4.816, 1.277], [-2.085, 1.204, 1.277], [-8.341, 0.0, 2.112], [-6.256, 3.612, 2.112], [-6.256, -3.612, 2.112], [-4.17, 0.0, 2.112], [-2.085, 3.612, 2.112], [0.0, 0.0, 2.112], [-8.341, 0.0, 4.666], [-6.256, 3.612, 4.666], [-6.256, -3.612, 4.666], [-4.17, 0.0, 4.666], [-2.085, 3.612, 4.666], [0.0, 0.0, 4.666], [-10.426, 1.204, 5.5], [-4.17, -2.408, 5.5], [-8.341, -2.408, 5.5], [-6.256, 1.204, 5.5], [-4.17, 4.816, 5.5], [-2.085, 1.204, 5.5], [-10.366, 1.284, 8.01], [-8.301, -2.479, 8.014], [-2.12, 1.06, 8.022], [-4.172, 4.761, 8.034], [-4.225, -2.335, 8.05], [-6.234, 1.2, 8.069], [-2.085, 3.514, 8.727], [-12.429, -0.036, 8.729], [-8.344, -0.056, 8.876], [-6.289, 3.649, 8.907], [-6.228, -3.591, 9.022], [-4.205, 0.026, 9.093], [-9.654, -4.006, 11.08], [-8.354, -6.419, 11.096], [-8.935, -0.082, 11.292], [-6.59, 4.147, 11.332], [-6.803, -3.723, 11.622], [-4.651, 0.532, 11.707], [-10.504, -1.948, 12.234], [-8.142, 2.215, 12.239], [-1.557, -0.813, 12.282], [-11.04, 0.856, 13.536], [-4.328, -2.117, 13.534], [-7.627, -0.723, 13.532], [-5.169, 3.577, 13.544], [-1.892, 2.189, 13.571], [-3.934, 5.796, 14.029], [-6.48, 1.464, 14.102], [-9.002, -2.814, 14.108], [-2.99, -0.039, 14.14], [-5.432, -4.329, 14.155], [-8.56, -5.764, 15.187], [-6.011, -1.459, 15.183], [-9.384, 0.003, 15.185], [-3.545, 2.887, 15.204], [-6.875, 4.32, 15.215], [-7.284, -3.72, 15.891], [-4.782, 0.6, 15.905], [-10.645, -2.276, 15.935], [-1.423, -0.852, 15.952], [-8.102, 2.031, 15.974], [-8.281, -1.755, 16.608], [-11.613, -0.292, 16.613], [-2.443, 1.123, 16.629], [-5.772, 2.566, 16.631], [-4.934, -3.207, 16.634], [-3.679, -1.11, 17.469], [-7.005, 0.317, 17.471], [-9.518, -3.996, 17.463], [-10.357, 1.787, 17.462], [-4.512, 4.659, 17.473], [-0.751, 0.328, 18.422], [-4.093, 1.769, 18.427], [-6.598, -2.56, 18.417], [-7.42, 3.215, 18.432], [-9.935, -1.117, 18.413], [-6.18, 5.492, 19.304], [-5.345, -0.289, 19.306], [-7.85, -4.619, 19.298], [-8.684, 1.155, 19.296], [-2.842, 4.046, 19.304], [-1.871, 2.033, 19.897], [-5.208, 3.478, 19.904], [-7.714, -0.858, 19.897], [-4.376, -2.302, 19.9], [-11.045, 0.59, 19.895], [-3.127, -0.035, 20.79], [-6.467, 1.409, 20.787], [-8.964, -2.924, 20.788], [-5.628, -4.37, 20.786], [-3.958, 5.745, 20.787], [-8.545, -5.814, 21.725], [-3.542, 2.853, 21.729], [-6.048, -1.48, 21.728], [-6.883, 4.299, 21.728], [-9.381, -0.036, 21.726], [-1.455, -0.858, 22.616], [-4.795, 0.59, 22.613], [-7.291, -3.746, 22.615], [-8.13, 2.032, 22.616], [-10.626, -2.303, 22.615], [-2.421, 1.156, 23.211], [-5.766, 2.602, 23.214], [-8.262, -1.732, 23.214], [-4.93, -3.176, 23.215], [-11.594, -0.288, 23.209], [-3.682, -1.108, 24.098], [-7.012, 0.333, 24.103], [-9.499, -4.004, 24.098], [-10.341, 1.776, 24.103], [-4.501, 4.665, 24.093], [-0.74, 0.333, 25.033], [-4.089, 1.774, 25.03], [-6.594, -2.554, 25.046], [-7.438, 3.218, 25.046], [-9.926, -1.109, 25.041], [-6.186, 5.489, 25.91], [-5.356, -0.279, 25.935], [-7.827, -4.622, 25.932], [-8.68, 1.153, 25.93], [-2.83, 4.042, 25.916], [-1.862, 2.03, 26.508], [-5.213, 3.472, 26.5], [-7.713, -0.855, 26.54], [-4.385, -2.297, 26.52], [-11.029, 0.596, 26.54], [-3.133, -0.024, 27.385], [-6.502, 1.417, 27.427], [-8.928, -2.937, 27.419], [-5.591, -4.388, 27.446], [-3.966, 5.756, 27.354], [-8.554, -5.785, 28.352], [-3.548, 2.834, 28.313], [-6.052, -1.478, 28.366], [-6.871, 4.3, 28.324], [-9.371, -0.019, 28.393]]}, "structure_relaxed_in_r2scan": {"lattice_angstrom": [[-4.17, 7.223, 0.0], [-8.341, -7.223, 0.0], [3.386, 2.698, 44.047]], "species": ["Si", "Si", "Si", "Si", "Si", "Si", "Si", "Si", "Si", "Si", "Ti", "Ti", "Ti", "Ti", "Ti", "Ti", "Ti", "Ti", "Ti", "Ti", "S", "S", "S", "S", "S", "S", "S", "S", "Cd", "Cd", "Cd", "Cd", "Cd", "Cd", "S", "S", "S", "S", "S", "S", "Cd", "Cd", "Cd", "Cd", "Cd", "Cd", "S", "S", "S", "S", "S", "S", "Cd", "Cd", "Cd", "Cd", "Cd", "Cd", "S", "S", "S", "S", "S", "S", "Cd", "Cd", "Cd", "Cd", "Cd", "Cd", "S", "S", "S", "S", "S", "S", "Cd", "Cd", "Cd", "Cd", "Cd", "Cd", "S", "S", "S", "S", "S", "S", "Cd", "Cd", "Cd", "Cd", "Cd", "Cd", "S", "S", "S", "S", "S", "S", "Cd", "Cd", "Cd", "Cd", "Cd", "Cd", "S", "S", "S", "S", "S", "S", "S", "S", "Ti", "Ti", "Ti", "Ti", "Ti", "Ti", "Ti", "Ti", "Ti", "Ti", "Si", "Si", "Si", "Si", "Si", "Si", "Si", "Si", "Si", "Si", "Ti", "Ti", "Ti", "Ti", "Ti", "Ti", "Ti", "Ti", "Ti", "Ti", "Si", "Si", "Si", "Si", "Si", "Si", "Si", "Si", "Si", "Si", "Ti", "Ti", "Ti", "Ti", "Ti", "Ti", "Ti", "Ti", "Ti", "Ti", "Si", "Si", "Si", "Si", "Si", "Si", "Si", "Si", "Si", "Si", "Ti", "Ti", "Ti", "Ti", "Ti", "Ti", "Ti", "Ti", "Ti", "Ti", "Si", "Si", "Si", "Si", "Si", "Si", "Si", "Si", "Si", "Si", "Ti", "Ti", "Ti", "Ti", "Ti", "Ti", "Ti", "Ti", "Ti", "Ti"], "cartesian_positions_angstrom": [[-5.712, 2.238, -14.989], [-4.819, -3.519, -14.964], [-8.193, -2.122, -14.9], [-2.309, 0.737, -14.797], [-11.521, -0.732, -14.668], [-9.134, -0.096, -14.354], [-8.298, -5.869, -14.316], [-3.311, 2.778, -14.282], [-6.659, 4.246, -14.319], [-5.859, -1.572, -14.256], [-7.898, 1.942, -13.557], [-6.966, -3.842, -13.528], [-4.68, 0.505, -13.542], [-10.195, -2.379, -13.096], [-1.408, -0.94, -12.999], [-10.702, 0.712, -12.531], [-7.666, -0.914, -12.507], [-4.101, -2.399, -12.515], [-5.202, 3.147, -12.517], [-1.628, 1.961, -12.44], [-6.412, 1.108, -11.819], [-9.483, 2.771, -11.745], [-8.342, -3.334, -11.72], [-3.389, -0.045, -11.669], [-3.105, 3.521, -11.29], [-8.547, -6.834, -11.238], [-9.616, -0.723, -11.061], [-6.268, 4.617, -11.091], [-4.074, -0.015, -9.07], [-2.067, 3.681, -8.932], [-8.335, -0.105, -8.843], [-0.046, 0.004, -8.741], [-6.254, 3.595, -8.726], [-6.186, -3.75, -9.079], [-6.221, 1.137, -8.126], [-4.237, -2.396, -8.096], [-8.241, -2.536, -8.073], [-2.134, 1.263, -8.034], [-10.395, 1.17, -8.034], [-4.157, 4.832, -7.988], [-10.426, 1.204, -5.5], [-4.17, -2.408, -5.5], [-8.341, -2.408, -5.5], [-6.256, 1.204, -5.5], [-4.17, 4.816, -5.5], [-2.085, 1.204, -5.5], [-8.341, 0.0, -4.666], [-6.256, 3.612, -4.666], [-6.256, -3.612, -4.666], [-4.17, 0.0, -4.666], [-2.085, 3.612, -4.666], [0.0, 0.0, -4.666], [-8.341, 0.0, -2.112], [-6.256, 3.612, -2.112], [-6.256, -3.612, -2.112], [-4.17, 0.0, -2.112], [-2.085, 3.612, -2.112], [0.0, 0.0, -2.112], [-10.426, 1.204, -1.277], [-4.17, -2.408, -1.277], [-8.341, -2.408, -1.277], [-6.256, 1.204, -1.277], [-4.17, 4.816, -1.277], [-2.085, 1.204, -1.277], [-10.426, 1.204, 1.277], [-4.17, -2.408, 1.277], [-8.341, -2.408, 1.277], [-6.256, 1.204, 1.277], [-4.17, 4.816, 1.277], [-2.085, 1.204, 1.277], [-8.341, 0.0, 2.112], [-6.256, 3.612, 2.112], [-6.256, -3.612, 2.112], [-4.17, 0.0, 2.112], [-2.085, 3.612, 2.112], [0.0, 0.0, 2.112], [-8.341, 0.0, 4.666], [-6.256, 3.612, 4.666], [-6.256, -3.612, 4.666], [-4.17, 0.0, 4.666], [-2.085, 3.612, 4.666], [0.0, 0.0, 4.666], [-10.426, 1.204, 5.5], [-4.17, -2.408, 5.5], [-8.341, -2.408, 5.5], [-6.256, 1.204, 5.5], [-4.17, 4.816, 5.5], [-2.085, 1.204, 5.5], [-10.372, 1.286, 8.031], [-8.299, -2.488, 8.036], [-2.116, 1.058, 8.047], [-4.164, 4.755, 8.058], [-4.227, -2.339, 8.073], [-6.24, 1.192, 8.094], [-2.082, 3.506, 8.718], [-12.43, -0.046, 8.714], [-8.353, -0.063, 8.879], [-6.289, 3.641, 8.894], [-6.228, -3.595, 9.024], [-4.209, 0.02, 9.09], [-9.625, -4.04, 11.113], [-8.308, -6.452, 11.135], [-8.941, -0.065, 11.336], [-6.592, 4.149, 11.356], [-6.797, -3.73, 11.689], [-4.68, 0.523, 11.74], [-10.497, -1.952, 12.2], [-8.137, 2.237, 12.203], [-1.606, -0.8, 12.241], [-11.049, 0.854, 13.566], [-4.336, -2.099, 13.6], [-7.636, -0.708, 13.588], [-5.178, 3.594, 13.59], [-1.902, 2.205, 13.608], [-3.909, 5.809, 14.053], [-6.459, 1.469, 14.119], [-8.962, -2.786, 14.129], [-2.984, -0.043, 14.158], [-5.427, -4.304, 14.166], [-8.583, -5.748, 15.214], [-6.031, -1.452, 15.242], [-9.391, 0.015, 15.221], [-3.552, 2.885, 15.24], [-6.873, 4.333, 15.254], [-7.272, -3.717, 15.924], [-4.772, 0.603, 15.935], [-10.637, -2.273, 15.953], [-1.422, -0.849, 15.971], [-8.096, 2.04, 15.982], [-8.283, -1.758, 16.642], [-11.617, -0.294, 16.632], [-2.445, 1.122, 16.66], [-5.771, 2.562, 16.666], [-4.932, -3.207, 16.667], [-3.688, -1.116, 17.5], [-7.012, 0.318, 17.496], [-9.525, -4.0, 17.475], [-10.357, 1.781, 17.484], [-4.513, 4.657, 17.49], [-0.757, 0.327, 18.455], [-4.099, 1.766, 18.472], [-6.604, -2.56, 18.45], [-7.432, 3.214, 18.468], [-9.947, -1.114, 18.45], [-6.181, 5.488, 19.318], [-5.348, -0.294, 19.321], [-7.853, -4.622, 19.309], [-8.686, 1.151, 19.313], [-2.845, 4.041, 19.317], [-1.879, 2.035, 19.907], [-5.217, 3.481, 19.913], [-7.724, -0.855, 19.905], [-4.386, -2.3, 19.912], [-11.056, 0.595, 19.903], [-3.132, -0.03, 20.779], [-6.47, 1.412, 20.78], [-8.972, -2.919, 20.776], [-5.637, -4.367, 20.779], [-3.963, 5.751, 20.775], [-8.55, -5.808, 21.736], [-3.549, 2.858, 21.742], [-6.053, -1.473, 21.739], [-6.889, 4.303, 21.742], [-9.386, -0.03, 21.735], [-1.464, -0.856, 22.606], [-4.802, 0.59, 22.606], [-7.3, -3.744, 22.607], [-8.137, 2.034, 22.607], [-10.637, -2.3, 22.609], [-2.425, 1.154, 23.19], [-5.767, 2.598, 23.195], [-8.265, -1.735, 23.193], [-4.934, -3.179, 23.192], [-11.597, -0.288, 23.189], [-3.691, -1.115, 24.064], [-7.021, 0.328, 24.074], [-9.51, -4.004, 24.061], [-10.35, 1.777, 24.069], [-4.513, 4.665, 24.059], [-0.754, 0.329, 25.013], [-4.097, 1.767, 25.017], [-6.598, -2.558, 25.028], [-7.444, 3.218, 25.02], [-9.93, -1.111, 25.021], [-6.193, 5.484, 25.879], [-5.358, -0.288, 25.903], [-7.832, -4.621, 25.894], [-8.685, 1.15, 25.895], [-2.835, 4.041, 25.88], [-1.87, 2.035, 26.461], [-5.227, 3.472, 26.453], [-7.723, -0.85, 26.495], [-4.396, -2.304, 26.484], [-11.044, 0.6, 26.484], [-3.13, -0.019, 27.321], [-6.499, 1.42, 27.364], [-8.928, -2.929, 27.364], [-5.604, -4.387, 27.384], [-3.97, 5.76, 27.289], [-8.564, -5.789, 28.296], [-3.55, 2.835, 28.257], [-6.064, -1.479, 28.324], [-6.879, 4.293, 28.289], [-9.393, -0.019, 28.33]]}}], "notes_on_the_results": {"notes": ["in cells 1, 2, 3 and 4 the two interfaces together are rich in the semiconductor's anions, as the search could choose among a face's endings and add atoms; a real contact with fewer to draw on could have another barrier", "at electron barriers under 0.18 eV the Fermi level is inside r²SCAN's own conduction band, whose electrons may hold the barrier up", "a negative interface energy may mean that the two crystals gain by reacting, or may come from where a free chemical potential was put in its range. The barrier is that of the arrangements found, and another search could give a different one", "the search could add or remove atoms at the chemical potentials given, as if from a reservoir, and the interface energy includes what that gained; had the two crystals been their only source, with pure elements left over, the same cells would give 1.12 J/m², or less if those elements reacted in turn", "the calculated gap is 0.2 to 0.4 eV narrower than the measured one"]}, "run_times": ["structure search with the learned potential PET-MAD, 5 runs (98 to 239 atoms): 573 to 990 s each on 16 vCPUs (AMD EPYC, Intel Xeon).", "r²SCAN relaxation in our DFT code, 3 runs (118 to 204 atoms): 146 to 293 s each on 16 vCPUs (AMD EPYC).", "r²SCAN single point in our DFT code (151 atoms): 939 s on 16 vCPUs (AMD EPYC).", "r²SCAN relaxation in our DFT code (239 atoms): 613 s on 60 vCPUs (AMD EPYC).", "r²SCAN single point in our DFT code, 2 runs (204 to 239 atoms): 200 to 846 s each on 60 vCPUs (AMD EPYC, Intel Xeon).", "r²SCAN single point in our DFT code (118 atoms): 187 s on 16 vCPUs (AMD EPYC)."]}